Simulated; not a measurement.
{"formula": "Fe3Ir2", "space_group": "C2/m", "property": "magnetocrystalline anisotropy and orbital moments", "method": {"name": "r²SCAN with spin–orbit coupling, in the projected form, by second variation, summed by tetrahedra, without the spins' canting", "program": "dft", "known_error": "On 20 ferromagnetic metals in our tests, given their measured structures and orders, it had the measured easy direction for 16 and the anisotropy constant within a factor of two for 10, but another order can reverse its sign. r²SCAN has no unique form for spins that can tilt. On 60 random magnets with small cells, in the DFT code but with smearing, older PAW data and coarser k-meshes, the spin–orbit part in its multicollinear form, which we trust less, differed from the projected form's by a median of 21%, and had the other sign for 6."}, "notes": ["Spin–orbit coupling is added to the collinear state by second variation. In r²SCAN the spin moments within atomic spheres are Fe1 ±3.00, Fe2 ±3.03, Ir ±0.03 μB.", "With so heavy an element, second variation can be a third off a self-consistent result.", "The anisotropy is for 0 K, and includes the dipolar energy. We haven't tested the orbital moments against measurements.", "The remaining notes are on the crystal's structure and ground state.", "r²SCAN puts the magnetic metals Cr, Fe and Co too low in energy beside many of their compounds, so one that has been made can seem unstable, most of all where that element is among its competing phases.", "r²SCAN can give a metal moments that are too large, or that the real one lacks, and can choose the wrong order."], "values": {"anisotropy_constant_MJ_per_m3": 14.9, "anisotropy_energy_meV_per_magnetic_atom": 2.0, "easy_axis": "[0.42 0 1]", "hard_axis": "[401]", "direction_is_clear_of_the_k_point_error": true, "orbital_moments_μB": {"spins along [0.42 0 1]": {"Fe1": 0.082, "Fe2": 0.102, "Ir": 0.028}, "spins along b": {"Fe1": 0.076, "Fe2": 0.098, "Ir": 0.005}}}, "structure": {"cell": {"a": 8.169, "b": 3.747, "c": 5.831, "beta": 133.19}, "sites": [["Fe", "2a", 0, 0, 0], ["Fe", "4i", 0.1964, 0, 0.599], ["Ir", "4i", 0.4088, 0, 0.205]], "relaxed_in": "r²SCAN", "starting_structure": "a calculated one from the Alexandria database"}, "ground_state": {"method": "r²SCAN", "program": "dft", "energy_above_hull_meV_per_atom": 99, "magnetic_order": "antiferromagnetic"}, "notes_on_the_results": {"notes": ["In the calculated order, spins are opposed in all of the Fe2–Fe2 pairs at 2.56 Å and in all at 2.64 Å. An element's sites are numbered as they come in the structure. The real crystal's pattern can be another.", "The easiest direction is [0.42 0 1]. Spins along b cost 2.02 meV per magnetic atom more, and along [401], the hardest, 3.98. The barrier between the first two is K = 14.93 MJ/m³, to within about 0.20 from the k-points and how they are summed.", "In meV per magnetic atom, the energy along b less that along [0.42 0 1] is made of +1.94 from spin–orbit coupling in second variation with smearing, +0.04 from removing the smearing and +0.05 from the dipolar fields between the atoms (without a sample's shape). Half the change in each element's spin–orbit energy is Fe +0.04, Ir +1.60. That splits what two elements cause together equally between them, and would add up to the first part if second order were exact.", "Orbital moments are means over a site's atoms, projected on orthogonalised (Löwdin) atomic orbitals, in second variation, and positive where parallel to the atom's spin.", "The dipolar part is summed over the spin density of the run without spin–orbit coupling. It leaves out each atom's field on itself, taking an atom to be all the points that lie nearest to it.", "In its projected form, r²SCAN sees the spin density only along the direction that is being tested, so a tilt of the spins away from that direction has no exchange field. Symmetry lets the spins cant when they lie along some of these directions. The projected form leaves out the energy of that canting, which can exceed the whole anisotropy, and reverse its sign.", "The finest k-mesh has 2,880 points. The directions' energies are summed on it by tetrahedra, which have no smearing but converge more slowly with the k-mesh. The density, the spin and orbital moments and the elements' shares have a Gaussian smearing of 0.1 eV. The PAW data and the cutoff, of 627 eV, are the defaults of the DFT code."]}, "run_times": {"this_property": ["r²SCAN single point (10 atoms, 360 k-points, spin-polarised): 17 s on 8 vCPUs (Intel Xeon).", "NumPy and SciPy, dipolar sum over the spin density: 3 s on 8 vCPUs (Intel Xeon).", "r²SCAN single point with force-theorem magnetic anisotropy, continued from the converged state (10 atoms, 360 k-points, 2,880-point k-mesh for the non-self-consistent bands, spin-polarised): 7.2 min on 8 vCPUs (Intel Xeon).", "Together these used 60 vCPU-minutes."]}}